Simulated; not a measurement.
{"formula": "SnO2", "space_group": "P4_2/mnm", "property": "relaxed structure and ground state", "method": {"name": "rVV10", "program": "VASP 6.6.1", "in_general": "The crystal is relaxed with density functional theory in VASP, a plane-wave PAW code, using rVV10, a nonlocal van der Waals functional, with spin. DFT starts from a learned potential's guess (PET-MAD or PET-OMat) where that lies near the starting structure, and from the starting structure too where the guess goes far. A few collinear magnetic orders are tried wherever a moment survives, and the relaxation keeps the starting symmetry unless such an order lowers it. All this is at 0 K, for perfectly ordered crystals, without zero-point energy, spin–orbit coupling or a Hubbard U. VASP gives the energies, forces and stresses, and our own optimiser moves the atoms and the cell, with the stress corrected for the finite cutoff."}, "values": {"volume_Å3_per_atom": 12.72, "density_g_per_cm3": 6.56, "formation_energy_eV_per_atom": -1.785, "band_gap_eV": 0.44, "least_direct_gap_eV": 0.44, "magnetic_order": "none"}, "structure": {"cell": {"a": 4.834, "c": 3.268}, "sites": [["Sn", "2a", 0, 0, 0], ["O", "4f", 0.3063, 0.3063, 0]], "relaxed_in": "rVV10", "starting_structure": "a measured one from the Crystallography Open Database", "before_relaxation": {"space_group": "P4_2/mnm", "cell": {"a": 4.737, "c": 3.186}, "sites": [["Sn", "2a", 0, 0, 0], ["O", "4f", 0.3056, 0.3056, 0]]}}, "measured": ["Measured at an unlisted temperature: a = 4.737 Å and c = 3.186 Å (Bolzan et al., Acta Crystallographica B, 1997; COD 2101853). The relaxed volume is 6.8% larger. In the measured cell, the relaxed fractional coordinates put every atom within 0.01 Å of its measured place."], "notes_on_the_results": {"notes": ["Relaxed SnO₂: space group P4_2/mnm, 6 atoms in the primitive cell, 12.72 Å³ per atom, 6.56 g/cm³", "Neighbours: Sn has 6 O (2 at 2.09 and 4 at 2.10 Å) [SnO₆ octahedron, angles 78 to 102°]. O has 3 Sn (1 at 2.09 and 2 at 2.10 Å). The shortest Sn–Sn distance is 3.27 Å.", "Formation energy: −1.785 eV per atom, from grey Sn (space group Fd-3m) and O₂ molecules.", "Magnetism: no moments survive from a start with parallel spins.", "Band gap (rVV10): 0.44 eV, direct, at Γ."]}, "run_times": {"this_calculation": ["VASP, rVV10 single point, 2 runs (6 atoms): 20 s (72 k-points, spin-polarised, light settings) and 99 s (250 k-points) on 16 vCPUs (AMD EPYC).", "The learned potential PET-OMat, finite-difference Hessian to precondition DFT's relaxation (6 atoms): 9 s on 4 vCPUs (AMD EPYC).", "VASP, rVV10 relaxation (6 atoms, 175 k-points, 3 steps): 1.7 min on 16 vCPUs (AMD EPYC).", "VASP, rVV10 single point with band energies (6 atoms, 250 k-points, bands at 166 k-points): 41 s on 16 vCPUs (AMD EPYC).", "Together these used 70 vCPU-minutes."]}}